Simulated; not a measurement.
{"formula": "La3Co3In", "space_group": "Cmcm", "property": "orbital make-up of the electronic states", "method": {"name": "r²SCAN, with Löwdin's projections of the states", "program": "our DFT code", "known_error": "In our tests on 61 crystals, our DFT code and VASP agreed within 0.05 eV on a centre and 1 point on a share nine times in ten, but another choice of orbitals often changes a share by 10 to 60% of itself, and typically moves a centre by 0.1 eV, or by 0.3 for an early metal's d and 0.7 for a metal's p."}, "notes": ["Our DFT code projects the states on free atoms' orbitals, made orthogonal by Löwdin's method, and our own script averages over energy, so counts and shares are approximate.", "A shell's centre is the mean energy of the middle 80% of its filled states, over all its element's atoms, and its marks are the means around their 10% and 90% points. Its count includes its share of the bonds, so a formally empty shell has one too.", "Energies are from the Fermi level, and states are counted down to −12 eV, or −17 for La 5d, In 5s and In 5p. A shell may have gaps between its marks, so its centre is a mean and needn't be a level. Weight in a distant band can pull a mark far out, and the centre too.", "Densities of states are of both spins, and are converged to about 5%, except beside narrow peaks and in dips. Those at the Fermi level are averaged over about 0.1 eV, so beside a steep edge they take in its tail.", "The rest of the states lies in shells that aren't named, such as most elements' outer s, or in no orbital, as between the atoms. Most metals' empty p shells aren't projected on, so their neighbours' counts and shares take in part of that weight.", "The d shell of La is wide enough to take in part of the neighbours' states, so its weight in the filled states and at the Fermi level can be too high.", "The f shell of La is empty in the free atom, so its count is mixed in from other states, and its weight in the filled states and at the Fermi level depends much on the projection.", "These states are calculated without spin–orbit coupling, which would split In 5p.", "The remaining notes are on the crystal's structure and ground state.", "r²SCAN puts the magnetic metals Cr, Fe and Co too low in energy beside many of their compounds, so one that has been made can seem unstable, most of all where that element is among its competing phases.", "r²SCAN can give a metal moments that are too large, or that the real one lacks, and can choose the wrong order."], "values": {"filled_shells": {"La 5d": {"electrons_per_atom": 2.3, "centre_eV": -1.79, "lower_mark_eV": -4.3, "upper_mark_eV": -0.4}, "La 4f": {"electrons_per_atom": 0.2, "centre_eV": -1.25, "lower_mark_eV": -2.9, "upper_mark_eV": -0.2}, "Co 3d": {"electrons_per_atom": 7.8, "centre_eV": -1.94, "lower_mark_eV": -3.3, "upper_mark_eV": -0.6}, "In 5s": {"electrons_per_atom": 1.2, "centre_eV": -5.78, "lower_mark_eV": -6.6, "upper_mark_eV": -2.6}, "In 5p": {"electrons_per_atom": 2.3, "centre_eV": -1.9, "lower_mark_eV": -3.9, "upper_mark_eV": -0.4}}, "states_at_the_fermi_level_per_eV_per_atom": 0.73, "mean_states_per_eV_per_atom_in_ranges_from_the_fermi_level": {"−1.5 to 0 eV": 1.23, "−0.3 to 0 eV": 0.89, "0 to 0.3 eV": 0.78, "0 to 1.5 eV": 1.11}, "shares_at_the_fermi_level_percent": {"Co 3d": 41, "La 5d": 32, "In 5p": 11, "La 4f": 4, "In 5s": 1, "the rest": 12}, "states_at_the_fermi_level_per_eV_per_atom_of_its_element": {"La 5d": 0.55, "La 4f": 0.075, "Co 3d": 0.7, "In 5s": 0.032, "In 5p": 0.56}}, "structure": {"cell": {"a": 4.406, "b": 10.717, "c": 13.719}, "sites": [["La", "4c", 0, 0.001, 0.25], ["La", "8f", 0, 0.289, 0.1032], ["Co", "4c", 0, 0.686, 0.25], ["Co", "8f", 0, 0.4134, 0.6053], ["In", "4a", 0, 0, 0]], "relaxed_in": "r²SCAN", "starting_structure": "a guess, made by putting other elements into a known structure and scaling its cell"}, "ground_state": {"method": "r²SCAN", "program": "our DFT code", "energy_above_hull_meV_per_atom": 142, "magnetic_order": "antiferromagnetic"}, "notes_on_the_results": {"notes": ["Within 1.5 eV of the Fermi level the density of states, per eV and atom and averaged over about 0.1 eV, is highest (1.59) at the lower end of that range. Within 1.5 eV of the Fermi level it is lowest (0.73) at the Fermi level."]}, "run_times": {"this_property": ["Our DFT code, r²SCAN single point with density of states (28 atoms, 96 k-points, 450-point k-mesh for the density of states, spin-polarised): 13 min on 16 vCPUs (Intel Xeon)."]}}